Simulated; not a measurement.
{"formula": "C2H8AgN2O4Re", "space_group": "P-1", "property": "band gap", "method": {"name": "HSE06, without phonons or spin–orbit coupling, but for the values that name the coupling", "program": "dft", "known_error": "In our tests on 25 oxides of early transition metals to which it gave 2 to 4 eV, HSE06 missed the measured gap, mostly an edge of absorption, by 0.4 eV on average, and was usually too wide."}, "notes": ["The change that spin–orbit coupling makes to the gap is from HSE06 made self-consistent with it."], "values": {"band_gap_eV": 3.88, "gap_type": "direct", "valence_top_at": "Γ", "conduction_bottom_at": "Γ", "least_direct_gap_eV": 3.88, "band_gap_with_spin_orbit_eV": 3.85, "least_direct_gap_with_spin_orbit_eV": 3.85}, "structure": {"cell": {"a": 7.34, "b": 8.043, "c": 8.049, "alpha": 117.93, "beta": 115.11, "gamma": 92.67}, "sites": [["Ag", "2i", 0.1507, 0.1018, 0.246], ["Re", "2i", 0.2422, 0.6552, 0.9974], ["C", "2i", 0.0958, 0.9758, 0.5595], ["C", "2i", 0.4747, 0.5584, 0.5889], ["O", "2i", 0.0245, 0.3664, 0.1161], ["O", "2i", 0.2695, 0.4227, 0.8795], ["O", "2i", 0.3565, 0.7664, 0.2757], ["O", "2i", 0.3636, 0.8024, 0.9464], ["N", "2i", 0.1235, 0.0242, 0.7714], ["N", "2i", 0.4618, 0.2297, 0.3292], ["H", "2i", 0.0741, 0.818, 0.4612], ["H", "2i", 0.1711, 0.1744, 0.8718], ["H", "2i", 0.2372, 0.0592, 0.5838], ["H", "2i", 0.2412, 0.9756, 0.8411], ["H", "2i", 0.3045, 0.5038, 0.5236], ["H", "2i", 0.441, 0.4608, 0.2756], ["H", "2i", 0.4475, 0.7908, 0.5485], ["H", "2i", 0.4912, 0.1542, 0.2057]], "relaxed_in": "r²SCAN+rVV10", "starting_structure": "a measured one from the Crystallography Open Database"}, "ground_state": {"method": "r²SCAN+rVV10", "program": "dft", "energy_above_hull_meV_per_atom": 121, "band_gap_eV": 2.86, "band_gap_with_spin_orbit_eV": 2.83, "magnetic_order": "none"}, "run_times": {"this_property": ["HSE06 single point with band energies (36 atoms, 3×3×3 k-mesh, bands at 7 k-points): 38 s on 16 vCPUs (AMD EPYC).", "HSE06 single point (36 atoms, 12 k-points): 16 s on 16 vCPUs (AMD EPYC).", "HSE06+SOC single point (36 atoms, 12 k-points): 87 s on 16 vCPUs (AMD EPYC).", "Together these used 38 vCPU-minutes."]}}